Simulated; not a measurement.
{"fragment": "CH3C(CH)C(CH3)CHO", "formula": "C6H8O", "face": "Ru(10-15)", "about": "Part of a network of reactions for the thermal atomic layer deposition of Ru on itself. The slab was cut from the crystal at rev-vdW-DF2's lattice (a = 2.711, c = 4.276 Å), and is 7.2 Å thick, with its lowest 50% of atoms held. It has narrow (0001) terraces, between steps of both close-packed sorts. In rev-vdW-DF2's tests of this slab with Cl, CO and an adatom, a finer k-mesh than the energies' moved an energy of adsorption by up to 0.01 eV (0.6%), a wider cell (where the site was the same) by 0.01 eV (0.6%), and more held layers by 0.13 eV (7.0%), where the percentages are of those energies' mean size.", "method": "Plane-wave PAW DFT. rev-vdW-DF2 made the structures and vibrations, from starts that learned potentials proposed, and r²SCAN+rVV10, optB88-vdW and RPBE are single points on those structures. optB88-vdW is close kin to rev-vdW-DF2, so their agreement shows little, and RPBE has no dispersion, so it binds large fragments too weakly. A star marks what is adsorbed. Each fragment is alone in its cell on a clean face, where a film that grows is crowded and rough. Energies are electronic, with no zero-point energy unless they say so. The slab is Ru80, with its lowest 40 atoms held, in a cell of 1.35 nm² by 25 Å, with a dipole correction. Its k-mesh is 2×2 shifted for structures and 3×3 for energies, which are extrapolated from a Gaussian smearing of 0.2 eV. Each energy had a search for lower electronic states. rev-vdW-DF2's also tested for a magnet, and the other methods have spin only where it found one. Free molecules and solids were relaxed in rev-vdW-DF2 too, in cells and meshes of their own, and each method has one cutoff for them and the slab. Atoms count as bonded within 1.22 times the sum of their covalent radii plus 0.1 Å, and hollows of different stacking aren't told apart. Wavenumbers are with the slab held still, so by the reduced mass the stretch of a bond to one of its atoms is too low, by up to about half where that atom is much the lighter.", "search": "The learned potential PET-MAD relaxed 112 starts, which were made by docking it at random sites. It then tried 96 changes to the lowest. Another learned potential relaxed 144 more starts. DFT relaxed 5 of the proposed structures.", "known_errors": ["Against 9 binding energies of H, O and small molecules on Ru, Rh and Ir, derived from measurements, the mean absolute error was 0.33 eV (29% of the mean size) in rev-vdW-DF2, 0.49 (43%) in r²SCAN+rVV10, 0.33 (29%) in optB88-vdW and 0.29 (25%) in RPBE. In rev-vdW-DF2, all of them were too strong. RPBE's error is mostly that of NH₃ and two alkanes, which it binds too weakly or not at all. In rev-vdW-DF2, 7 differences between them of over 0.2 eV (0.61 on average) were 25% off, and 100% had the right sign. So rev-vdW-DF2 missed our pass mark (0.2 eV and 25%, with differences under 50% off and 85% right in sign). Trends between faces are barely tested. No measured case had a halogen, a precursor or a large ligand, or was on Mo or a compound.", "A random 75 early fragments were searched again, about three times as hard and from another seed. In rev-vdW-DF2 that found a state over 0.1 eV lower (3% of a mean formation energy) in 6 of them, by at most 0.8 eV. The larger ones among them had had about 50 to 65 starts on PET-MAD, where later ones have 112."], "first_starts_that_became_something_else_on_PET-MAD": {"CH3C(C)C(CH3)CHO* + H*": 3, "CH3C(CH)C(CH3)CO* + H*": 2}, "formation_energy_eV": {"reaction": "6 CH4(g) + H2O(g) → CH3C(CH)C(CH3)CHO* + 9 H2(g)", "rev-vdW-DF2": 3.87, "r²SCAN+rVV10": 4.29, "optB88-vdW": 3.95, "RPBE": 6.67, "range": "2.80 eV, 60% of their mean size (0.42 eV without RPBE)", "signs": "agree"}, "in_rev-vdW-DF2": {"bonded": "C to 3 Ru; H to 1 Ru; C to 1 Ru (×3); O to 2 Ru", "bonds_to_the_slab_Å": {"C1–Ru(s)": [2.04, 2.15, 2.22], "H2–Ru(s)": [2.0], "C3–Ru(s)": [2.33], "C8–Ru(s)": [2.36], "C13–Ru(s)": [2.28], "O15–Ru(s)": [2.1, 2.21]}, "own_bonds_Å": {"C1–H2": 1.16, "C1–C3": 1.43, "C3–C4": 1.51, "C3–C8": 1.48, "C8–C9": 1.51, "C8–C13": 1.43, "C13–O15": 1.37}, "bader_charge_e": -0.91, "bader_charges_e": {"C1": -0.39, "C3": -0.05, "C4": 0.03, "C8": -0.07, "C9": 0.02, "C13": 0.45, "O15": -1.01}, "work_function_eV": {"clean": 4.87, "with_it": 4.43}, "d_band_centre_of_the_bonded_atoms_when_clean_eV": -1.43, "largest_move_of_a_slab_atom_Å": 0.12, "wavenumbers_cm-1": "89 124 140 191 227 238 265 297 316 333 360 410 437 464 516 572 614 694 723 819 943 968 988 992 1061 1081 1151 1218 1298 1319 1328 1349 1372 1387 1406 1421 1434 2394 2766 2912 2933 2967 2994 3000 3014", "poses_and_their_eV_above_it_on_the_structures_mesh": [["C to 3 Ru; H to 1 Ru; C to 1 Ru (×3); O to 2 Ru", 0.0], ["C to 2 Ru; C to 1 Ru (×3); O to 2 Ru", 0.04], ["C to 2 Ru (×2); C to 1 Ru (×2); O to 1 Ru", 0.11], ["C to 3 Ru; C to 1 Ru (×2); O to 1 Ru", 0.17]], "structure_Å": "C1 0.00 0.00 1.19; H2 -0.20 -0.99 1.74; C3 1.25 0.58 1.54; C4 2.25 -0.22 2.34; H5 2.24 0.08 3.40; H6 2.03 -1.29 2.27; H7 3.28 -0.08 1.96; C8 1.43 2.05 1.49; C9 2.74 2.60 2.00; H10 2.86 2.41 3.08; H11 2.82 3.68 1.82; H12 3.60 2.12 1.49; C13 0.34 2.98 1.56; H14 0.58 3.97 1.97; O15 -0.99 2.67 1.63; Ru(s) 1.01 0.02 -0.71; Ru(s) -1.28 1.13 0.08; Ru(s) -1.00 -1.59 0.00; Ru(s) 0.76 2.73 -0.66; Ru(s) -1.62 3.82 -0.01"}, "run_times": ["a search for a fragment's poses with the learned potential PET-MAD (95 atoms): 908 s on 16 vCPUs (Intel Xeon).", "relaxations with a learned potential, and not DFT (95 atoms): 27 s on one shared H100.", "rev-vdW-DF2 relaxation of a slab, 6 runs (80 to 95 atoms): 45 to 775 s each on 16 vCPUs (AMD EPYC, Intel Xeon).", "rev-vdW-DF2 single point on a slab, with a search for lower electronic states, 4 runs (80 to 95 atoms): 31 to 597 s each on 16 vCPUs (AMD EPYC, Intel Xeon).", "r²SCAN+rVV10 single point on a slab, with a search for lower electronic states, 2 runs (80 to 95 atoms): 170 to 535 s each on 16 vCPUs (AMD EPYC, Intel Xeon).", "optB88-vdW single point on a slab, with a search for lower electronic states, 2 runs (80 to 95 atoms): 45 to 73 s each on 16 vCPUs (AMD EPYC).", "RPBE single point on a slab, with a search for lower electronic states, 2 runs (80 to 95 atoms): 39 to 83 s each on 16 vCPUs (AMD EPYC, Intel Xeon).", "rev-vdW-DF2 force constants of an adsorbate by finite differences in the DFT code, 3 runs (95 atoms): 617 to 1,036 s each on 16 vCPUs (AMD EPYC, Intel Xeon)."]}